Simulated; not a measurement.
{"formula": "CaMoO4", "space_group": "I4_1/a", "property": "point defect", "of": {"defect": "interstitial H"}, "method": {"name": "DD-RSH-CAM supercell at one k-point, with the atoms relaxed from where r²SCAN left them after a search in PBEsol, and corrected for its size, with r²SCAN's changes of energy in a larger supercell of 144 atoms", "program": "VASP 6.6.1, with our DFT code for the band gap and the permittivities, and pydefect 0.10.1 for the correction", "known_error": "This sort of defect wasn't checked systematically, but donors' levels deeper than 0.1 eV were 0.4 eV from measured ones on average, and anion vacancies' 0.2 eV; those tests had no larger supercell and no relaxation in the hybrid."}, "notes": ["Charges from +1 to −1 were calculated, in a supercell of 60 atoms whose images lie 10.0 Å apart. There, at one mean-value k-point, away from Γ, VASP relaxed 16 defect structures with PBEsol, and then, with r²SCAN, the best at each charge that the defect held. A relaxation stops, often at its first step in the second functional, once it is predicted to gain under 4 meV more in the first or 8 meV in the second, and that gain is counted. One that runs out of steps may have up to 50 meV left. The size correction (after Kumagai and Oba) uses a static permittivity of 9.5 to 11.6 by axis.", "Only its likeliest places were calculated, so a lower one may have been missed. Only the nearest neighbours are listed, so longer bonds may be left out.", "The remaining notes are on the crystal's structure and ground state.", "In a wide-gap oxide of Ti, V, Nb, Ta, Mo or W, the gap in r²SCAN is typically 0 to 15% below the measured edge of absorption, by our tests."], "caution": "Some of these results are doubtful; see the notes after them.", "values": {"host_band_gap_eV": 6.82, "stable_charges": [1, 0, -1], "transition_levels": [{"charges": "+1/0", "above_valence_band_eV": 4.5, "below_conduction_band_eV": 2.32}, {"charges": "0/-1", "above_valence_band_eV": 6.42, "below_conduction_band_eV": 0.39}], "capture_of_a_carrier": {"charge_before": 0, "captures": "hole", "zero_phonon_line_eV": 4.5, "relaxation_energy_eV": 1.21, "mean_phonon_energy_meV": 86, "huang_rhys_factor": 14.1, "classical_barrier_to_nonradiative_capture_eV": 2.22, "emission_peak_if_radiative_eV": 3.28, "emission_width_at_300_K_eV": 0.79}}, "structure": {"origin_choice": 2, "cell": {"a": 5.226, "c": 11.382}, "sites": [["Ca", "4a", 0, 0.25, 0.125], ["Mo", "4b", 0, 0.25, 0.625], ["O", "16f", 0.1505, 0.0075, 0.7098]], "relaxed_in": "r²SCAN", "starting_structure": "a measured one from the Crystallography Open Database"}, "ground_state": {"method": "r²SCAN", "program": "our DFT code", "energy_above_hull_meV_per_atom": 0, "magnetic_order": "none"}, "notes_on_the_results": {"notes": ["VASP then relaxed the perfect cell and three of the defect's structures in DD-RSH-CAM, on the same lattice. The perfect cell's atoms moved by up to 0.03 Å, which gained 0.96 eV, and the defect's structures were given the same moves beforehand. The valence-band top is the perfect cell's highest level, moved by r²SCAN's step from its k-point to the true top. The gap of 6.82 eV is DD-RSH-CAM's by our DFT code on r²SCAN's structure, plus the 0.39 eV by which relaxing widened it at the cell's k-point. DD-RSH-CAM's share of exact exchange falls from 100% at short range to 27% at long range, which is the inverse of the crystal's electronic permittivity, and is half way between at 0.3 Å. Where a band edge is made of d levels whose shell isn't full, DD-RSH-CAM's gap can be far too wide: by 1 to 3 eV in the monoxides from MnO to NiO (Liu et al., 2020, J. Phys.: Condens. Matter 32, 015502). In our tests it is 0.7 eV too wide in TiO₂, whose shell is empty, and in LiCoO₂, whose cobalt has no moment, it is 6.5 eV where HSE06 gives 4.2.", "With r²SCAN, VASP also relaxed the states that are stable or nearly so in a larger supercell, of 144 atoms whose images lie 12.5 Å apart, and corrected them likewise. That changed their energies by −0.03 eV at +1, 0.00 eV at 0 and −0.01 eV at −1. DD-RSH-CAM wasn't run in that cell, and its energies at those charges are given the same changes.", "As the Fermi level rises through the gap, the defect's charge goes from +1 to 0, then −1. (+1/0) lies 4.50 eV above the valence-band top and 2.32 eV below the conduction-band bottom. (0/−1) lies 6.42 eV above the valence-band top and 0.39 eV below the conduction-band bottom.", "Counting from the valence-band top, the study from r²SCAN's energies, in HSE06's gap of 4.9 eV, has (+1/0) at 3.75 eV; (0/−1) at 4.66 eV. That puts (+1/0) 1.13 eV and (0/−1) 0.22 eV below HSE06's conduction-band bottom.", "At a charge of +1, it has 1 O at 0.99 Å. At a charge of 0, with one unpaired electron and 85% of the atoms' spin on one Mo, it has 1 O at 0.97 Å. At a charge of −1, it has 1 Mo at 1.64 Å.", "The defect's own relaxation in DD-RSH-CAM gained 0.05 eV at +1, 0.05 eV at 0 and 0.03 eV at −1.", "From H₂ gas at 1000 K and 1 bar, whatever else that would form, H⁺ costs −3.21 eV with the Fermi level at the valence-band top.", "At a charge of 0 the defect can capture a hole from the valence-band top, which frees 4.50 eV. The atoms then move, by 2.6 amu^½ Å in mass-weighted distance, and give 1.21 eV to phonons, so the emission peaks at 3.28 eV. Of that relaxation, 0.34 eV is the correction for the cell's size, mostly for the ions' polarisation beyond it. The motion and its forces are only those within the cell. By the forces that set off that motion, the phonons' mean energy is 86 meV, and so the Huang–Rhys factor is 14. That makes the band 0.76 eV wide at half its height in the cold, and 0.79 eV at 300 K. The two states' parabolas cross 2.2 eV up, which is the classical barrier to capture without light. Any error in DD-RSH-CAM's gap passes into these energies. Stiff modes rule the phonons' mean energy, so the Huang–Rhys factor is a lower bound. This hybrid's light wasn't checked against measurement.", "In the study in r²SCAN, the last electron at a charge of −1 is bound hardly more deeply, if at all, than one that traps itself in the perfect crystal, which gains 0.70 eV with its self-interaction avoided. So it may belong or pass to the host, and that charge may not be stable.", "The remaining notes are on the crystal's structure and ground state.", "Learned potentials relaxed some other structures of this formula and put them higher, and DFT didn't calculate them, so one may still be lower."]}, "run_times": {"this_property": ["Our DFT code, r²SCAN DFPT permittivity and Born charges with their ground state (12 atoms, 75 k-points, further k-points of its own for the field's response): 8 s on 16 vCPUs (AMD EPYC).", "Our DFT code, RPA@r²SCAN dielectric matrix at one q-point with its ground state (12 atoms, 9 k-points, 648 empty bands, 150 eV screening cutoff): 10 s on 16 vCPUs (AMD EPYC).", "Our DFT code, DD-RSH-CAM single point (12 atoms, 32 k-points): 19 s on 16 vCPUs (AMD EPYC).", "Our DFT code, DD-RSH-CAM's screened stand-in single point with band energies (12 atoms, 32 k-points, bands at 2 k-points): 29 s on 16 vCPUs (AMD EPYC).", "Our DFT code, r²SCAN single point (12 atoms, 75 k-points): 8 s on 4 vCPUs (AMD EPYC).", "Our DFT code, HSE06 single point with band energies (12 atoms, 32 k-points, bands at 2 k-points): 21 s on 16 vCPUs (AMD EPYC).", "Our DFT code, r²SCAN single point with band energies (12 atoms, 128 k-points, bands at 4 k-points): 6 s on 4 vCPUs (AMD EPYC).", "Our DFT code, r²SCAN DFPT Γ-point phonons, permittivity and Born charges with their ground state (12 atoms, 75 k-points, further k-points of its own for the field's response): 16 s on 16 vCPUs (AMD EPYC).", "pydefect, finite-size charge corrections, 21 runs: 2 to 4 s each on 4 vCPUs, summing to 50 s.", "Its runs, timed or not, include those on the perfect crystal, and the semilocal search for the defect's structures."]}}